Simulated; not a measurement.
{"formula": "Tl3VF6", "space_group": "R-3m", "property": "magnetic ordering temperature, exchange couplings and magnons", "method": {"name": "r²SCAN+U (U = 1 eV on V) fit to collinear orders' energies, with a classical Monte Carlo", "program": "The DFT code and UppASD 6.0.2", "known_error": "On oxides and fluorides with a U it was mostly too low, and came within a quarter of the measured ordering temperature for 7 of 9 in our first test but only 1 of 11 in a second, where it gave 0.1 to 2 times the measured one, and it was far too high for a ferromagnetic iodide."}, "notes": ["These values belong to the calculated collinear order, which may well not be the real one, and another order would have others.", "The couplings are from the energies of collinear orders, with the relaxed crystal held. 12 runs were made, in cells of up to 40 atoms. The k-meshes have 12 to 32 points.", "The model leaves out anisotropy, which can hold a collinear order against a small gain.", "The Curie–Weiss temperature is much rougher than an ordering temperature, and can have the wrong sign where couplings compete.", "A coupling's neighbours are the number of such pairs that an atom of its first site has, on average.", "With the same couplings, quantum spins S would have mean-field and Curie–Weiss temperatures (S + 1)/S times as large as these classical ones.", "With a U the couplings and magnons may still be too strong. Classical spins order too low, which can hide that in the temperature.", "The values leave out spin–orbit coupling.", "The remaining notes are on the crystal's structure and ground state.", "In our tests on five chlorides and bromides, the gap in r²SCAN with a U was up to 1.5 eV too narrow. We have tested no fluoride, whose gap may be several eV too narrow.", "r²SCAN+U can choose the wrong magnetic order, or give one to a crystal that really has none.", "With a U, an order of the d orbitals can distort a crystal far more than it really does."], "caution": "Some of these results are doubtful; see the notes after them.", "values": {"curie_temperature_K": null, "mean_field_temperature_K": null, "curie_weiss_temperature_K": -0.69, "model_keeps_the_order": false, "magnon_bandwidth_meV": null, "mean_spins_with_what_they_induce_μB": {"V": 2.0}, "chief_couplings": [{"pair": "V–V", "distance_Å": 6.02, "neighbours": 6, "J_meV": -0.02}, {"pair": "V–V", "distance_Å": 7.07, "neighbours": 6, "J_meV": 0.0}, {"pair": "V–V", "distance_Å": 9.29, "neighbours": 6, "J_meV": -0.01}]}, "structure": {"cell": {"a": 6.021, "c": 18.476}, "sites": [["Tl", "3a", 0, 0, 0], ["Tl", "6c", 0, 0, 0.2198], ["V", "3b", 0, 0, 0.5], ["F", "18h", 0.1562, 0.8438, 0.5578]], "relaxed_in": "r²SCAN+U (U = 1 eV on V)", "starting_structure": "a calculated one from the Materials Cloud three-dimensional crystals database, as copied in the data set Massive Atomic Diversity"}, "ground_state": {"method": "r²SCAN+U", "program": "dft", "energy_above_hull_meV_per_atom": 3, "magnetic_order": "ferromagnetic", "kind_of_order_is_decided_in_this_method": false}, "notes_on_the_results": {"notes": ["They are fitted to E = −Σ J e·e over pairs of unit vectors, so a positive J favours parallel spins. There are 3 couplings, out to 9.3 Å, which take in those of longer bonds. The fit misses the energies by 0.00 meV per spin, where those energies span 0.13 meV per spin. One of the orders lies 0.13 meV per spin below the calculated order.", "All of one atom's couplings add up to: V −0.18 meV.", "Cooled in UppASD, the model ends in another collinear order, 0.13 meV per spin below this order. In that state the V–V pairs at 6.02 Å that are parallel in this order have a mean cosine of −0.33, and the V–V pairs at 9.29 Å that are parallel in this order have a mean cosine of −1.00.", "In a classical Monte Carlo (UppASD) the cooled state orders at 0.14 K, against 0.29 K in mean field. Since that state isn't the collinear order that was calculated, neither of its temperatures is given as a value. The order's stiffness depends on distant couplings, which stand in for all longer ones, so the Monte Carlo's figure is rough.", "The remaining notes are on the crystal's structure and ground state.", "The crystal's relaxation moved far from the starting structure.", "The crystal's relaxation began in space group Fm-3m with 10 atoms in the primitive cell, and didn't keep that symmetry.", "The magnetic order is undecided, since the lowest states are too close to rank with confidence."]}, "run_times": {"this_property": ["r²SCAN+U single point, 6 runs (20 atoms, spin-polarised): from 15 s (32 k-points) to 48 s (30 k-points) on 4 vCPUs (AMD EPYC), summing to 3.3 min.", "r²SCAN+U single point, 6 runs (40 atoms, spin-polarised): from 13 s to 19 s (both of those: 12 k-points) on 16 vCPUs (AMD EPYC), summing to 97 s.", "UppASD, classical Heisenberg Monte Carlo temperature scan with the model's ground state (1 spin and 9 couplings per cell, supercells of some thousands of spins): 32 s on 16 vCPUs (AMD EPYC).", "Together these used 47 vCPU-minutes."]}}